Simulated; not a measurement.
{"formula": "K2HfSeS2", "space_group": "Cmcm", "property": "effective masses", "method": {"name": "r²SCAN+rVV10 without spin–orbit coupling or phonons, as the bare bands' conductivity masses, averaged over each edge's carriers at 300 K", "program": "The DFT code and BoltzTraP2 26.3.1", "known_error": "In our tests against HSE06 with spin–orbit coupling, r²SCAN's mean masses were 8% off for the electrons of 12 semiconductors and 13% off for the holes of nine, which were mostly too light."}, "notes": ["A carrier's mass is the harmonic mean over directions.", "The distance to the next band is the least at one k-point, among the states within 0.1 eV of the edge.", "Coordinates of k are in the reciprocal axes of the conventional cell.", "The remaining notes are on the crystal's structure and ground state.", "The gap in r²SCAN+rVV10 is typically 20 to 30% too narrow, by our tests."], "structure": {"cell": {"a": 11.757, "b": 8.693, "c": 6.75}, "sites": [["K", "8g", 0.1633, 0.1729, 0.25], ["Hf", "4c", 0, 0.5825, 0.25], ["Se", "4c", 0, 0.8645, 0.25], ["S", "8e", 0.3552, 0, 0]], "relaxed_in": "r²SCAN+rVV10", "starting_structure": "a calculated one from the Open Quantum Materials Database"}, "values": {"electron_mass_mₑ": 0.67, "electron_masses_by_direction_mₑ": {"along c": 0.27, "along a": 1.6, "along b": 5.2}, "electron_density_of_states_mass_mₑ": 1.2, "effective_density_of_conduction_states_at_300_K_per_cm3": 3.1e+19, "conduction_bottom_at": "zone-boundary point k = (1, 0, 0)", "distance_to_the_next_conduction_band_eV": 1.08, "hole_mass_mₑ": 0.91, "hole_masses_by_direction_mₑ": {"along b": 0.57, "along c": 0.7, "along a": 9.8}, "hole_density_of_states_mass_mₑ": 1.4, "effective_density_of_valence_states_at_300_K_per_cm3": 4.2e+19, "valence_top_at": "zone-boundary point k = (1, 0, 0)", "distance_to_the_next_valence_band_eV": 0.35}, "ground_state": {"method": "r²SCAN+rVV10", "program": "dft", "energy_above_hull_meV_per_atom": 1, "magnetic_order": "none"}, "notes_on_the_results": {"notes": ["The remaining notes are on the crystal's structure and ground state.", "The crystal's relaxation began in space group C2/c with 12 atoms in the primitive cell, and ended within 0.03 Å of the higher symmetry of space group Cmcm."]}, "run_times": {"this_property": ["r²SCAN+rVV10 single point with band energies, 6 runs (12 atoms, 30 k-points): from 7 s (bands at 43 k-points) to 23 s (bands at 190 k-points) on 16 vCPUs (AMD EPYC), summing to 92 s.", "BoltzTraP2, band interpolation and Boltzmann transport (12 atoms, 3 bands, 549 irreducible k-points): 19 s on 4 vCPUs (AMD EPYC).", "Together these used 26 vCPU-minutes."]}}